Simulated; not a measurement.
{"formula": "Sn5GeSe6", "space_group": "C2/m", "property": "Bader charges", "method": {"name": "r²SCAN+rVV10, with Bader's analysis of the density", "program": "our DFT code", "known_error": "In our tests on over 100 crystals, our DFT code's and VASP's mean charges of an element differed by 0.01 e in the median, and by about 0.3 e at most, in perchlorates, where our DFT code's match a calculation with all the electrons."}, "notes": ["A Bader charge is not an oxidation state: in a salt it's usually smaller, and in an alloy it also counts how the atoms share the space.", "Our own script averages the atoms' charges, and gives any maximum of the density on a bond between two like atoms of a non-metal or metalloid to those atoms.", "Electrons between the atoms, as in an electride, count as an atom's unless the density has a maximum there.", "The values leave out spin–orbit coupling.", "The remaining notes are on the crystal's structure and ground state.", "The ground state's two gaps alone don't show whether spin–orbit coupling has inverted the bands."], "caution": "The crystal's structure or ground state is in some doubt; see the notes after the results.", "structure": {"cell": {"a": 7.27, "b": 12.55, "c": 7.255, "beta": 109.38}, "sites": [["Sn", "2a", 0, 0, 0], ["Sn", "4g", 0, 0.3339, 0], ["Sn", "4h", 0, 0.1683, 0.5], ["Ge", "2d", 0, 0.5, 0.5], ["Se", "4i", 0.2599, 0, 0.7486], ["Se", "8j", 0.2416, 0.3389, 0.7418]], "relaxed_in": "r²SCAN+rVV10", "starting_structure": "a calculated one from the Alexandria database"}, "values": {"mean_charges_e": {"Sn": 0.92, "Ge": 0.7, "Se": -0.88}, "mean_basin_volumes_Å3": {"Sn": 23.3, "Ge": 19.3, "Se": 29.4}}, "ground_state": {"method": "r²SCAN+rVV10", "program": "our DFT code", "energy_above_hull_meV_per_atom": 56, "magnetic_order": "none"}, "notes_on_the_results": {"notes": ["The remaining notes are on the crystal's structure and ground state.", "The ground state's bands, in r²SCAN+rVV10, touch or overlap only slightly, and that functional can close a real gap."]}, "run_times": {"this_property": ["Our DFT code, r²SCAN+rVV10 single point with Bader charges (12 atoms, 5×5×5 k-mesh): 12 s on 16 vCPUs (AMD EPYC)."]}}